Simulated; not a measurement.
{"formula": "UNi2Ru", "space_group": "P4/mmm", "property": "Mössbauer parameters", "of": {"nucleus": "99Ru"}, "method": {"name": "r²SCAN", "program": "dft", "known_error": "In our tests its isomer shifts missed 11 measured ones by 0.06 mm/s on average, of a range of 1.9."}, "notes": ["The parameters are for atoms at rest. Velocities are for the γ ray of 89.4 keV. The coupling is eQVzz, for the excited level's tabulated quadrupole moment Q of +231 mb (Stone, IAEA, INDC(NDS)-0833, 2021).", "The isomer shift is against Ru metal, from the density at the nucleus by a straight line that is fitted to the measured shifts of 11 sites. Four of those are complex ions, which we calculated in salts of our own choice. We haven't compared this nucleus's calculated couplings with measured ones.", "Spin–orbit coupling is left out, which can move the gradients at and beside U. In our tests it moved some heavy elements' by next to nothing, and Bi's in Bi₂Se₃ by over half.", "The remaining notes are on the crystal's structure and ground state.", "DFT can miss strong correlation in the 5f bands of uranium, so the real states at the Fermi level may be quite different."], "structure": {"cell": {"a": 3.773, "c": 3.978}, "sites": [["U", "1a", 0, 0, 0], ["Ni", "2e", 0, 0.5, 0.5], ["Ru", "1c", 0.5, 0.5, 0]], "relaxed_in": "r²SCAN", "starting_structure": "a calculated one from the Alexandria database"}, "values": {"sites": {"Ru": {"isomer_shift_mm_per_s": -0.08, "quadrupole_coupling_mm_per_s": -1.03, "Vzz_1e21_V_per_m2": -13.3, "asymmetry": 0, "Vzz_axis": "along c"}}}, "ground_state": {"method": "r²SCAN", "program": "dft", "energy_above_hull_meV_per_atom": 0, "magnetic_order": "none"}, "notes_on_the_results": {"notes": ["By Löwdin's projections, Ru's d orbitals hold 7.29 electrons, and dxy + dx²−y² − (dxz + dyz)/2 − dz² is −0.04, with z along the axis of Vzz. These counts move charge from anions to cations, so they compare only between sites with like neighbours, and to about 0.03 electron. A positive imbalance makes Vzz more positive, but uneven p orbitals, which aren't counted, often outweigh it.", "The remaining notes are on the crystal's structure and ground state.", "Spin–orbit coupling takes the ground state's density of states at the Fermi level from 0.42 to 0.33 per eV per atom."]}, "run_times": {"this_property": ["r²SCAN single point with electric field gradients (4 atoms, 17,100 k-points): 46 s on 16 vCPUs (Intel Xeon).", "r²SCAN single point with electric field gradients (4 atoms, 6,750 k-points): 33 s on 4 vCPUs (AMD EPYC).", "r²SCAN single point (4 atoms, 3,564 k-points): 22 s on 4 vCPUs (AMD EPYC).", "Together these used 16 vCPU-minutes."]}}